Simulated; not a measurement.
{"formula": "K2NaMoO4", "space_group": "I-4", "property": "a calculation that gave no result", "of": {"calculation": "magnetocrystalline anisotropy", "settings": {"functional": "r2SCAN", "self-consistent": false}}, "method": {"name": "magnetocrystalline anisotropy, for the crystal as relaxed in r²SCAN+U (U = 2.7 eV on Mo)", "program": "dft"}, "notes": ["The remaining notes are on the crystal's structure and ground state.", "The gap in r²SCAN+U may be too narrow, but a U on Mo or W can also open a gap in a crystal that is really a metal.", "r²SCAN+U can choose the wrong magnetic order, or give one to a crystal that really has none.", "A U can give moments to a compound with one d electron that really has none, as it does the metal SrVO₃, and VO₂, whose ions really pair."], "structure": {"cell": {"a": 6.081, "c": 7.517}, "sites": [["K", "2a", 0, 0, 0], ["K", "2c", 0, 0.5, 0.25], ["Na", "2b", 0, 0, 0.5], ["Mo", "2d", 0, 0.5, 0.75], ["O", "8g", 0.1645, 0.287, 0.6388]], "relaxed_in": "r²SCAN+U (U = 2.7 eV on Mo)", "starting_structure": "a calculated one from the Alexandria database"}, "ground_state": {"method": "r²SCAN+U", "program": "dft", "energy_above_hull_meV_per_atom": 32, "magnetic_order": "antiferromagnetic"}, "notes_on_the_results": {"notes": ["The anisotropy is not settled, since second variation couldn't be solved, and self-consistent runs alone aren't made for an order of so low a symmetry. The finest k-mesh has 32 points, with a smearing of 0.05 eV."]}, "run_times": {"this_calculation": ["r²SCAN single point with force-theorem magnetic anisotropy, stopped by an error (16 atoms, 32 k-points, spin-polarised): 39 s on 16 vCPUs (AMD EPYC).", "r²SCAN single point (16 atoms, 32 k-points, spin-polarised): 70 s on 4 vCPUs (Intel Xeon).", "pymatgen, Ewald sums of magnetic dipoles: 1 s on 4 vCPUs (AMD EPYC).", "Together these used 15 vCPU-minutes."]}}